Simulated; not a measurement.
{"formula": "KCeAgTe3", "space_group": "P2_1/m", "property": "refractive index and optical absorption", "method": {"name": "r²SCAN+rVV10 by independent particles, moved to HSE06's gap, without excitons, local fields, phonons or spin–orbit coupling", "program": "dft", "known_error": "In our tests on 54 crystals with direct gaps over 1.2 eV, it missed the refractive index measured below the gap by 3% on average, while Abbe numbers were about a quarter too high, and absorption near the edge was often only half the measured."}, "notes": ["The onsets share the error of HSE06's gap. In our three tests on gaps that end in an empty f level, HSE06 without spin–orbit coupling lay 0 to 1.1 eV above the measured optical gap.", "The remaining notes are on the crystal's structure and ground state.", "r²SCAN leaves the 4f electron of trivalent Ce at the Fermi level, which can make an insulator a metal. A partly filled 4f shell has several states in r²SCAN, and a calculation can end in one that is up to 0.1 eV per atom above the lowest.", "The ground state's two gaps alone don't show whether spin–orbit coupling has inverted the bands.", "r²SCAN+rVV10 puts Cu's and Ag's filled d levels too high, so such a compound's gap is typically 0.6 to 1.1 eV too narrow, and can close."], "caution": "Some of these results are doubtful; see the notes after them.", "values": {"refractive_index_at_long_wavelengths": 3.02, "electronic_permittivity": 9.11, "refractive_index_at_589_nm": 2.98, "refractive_index_at_589_nm_by_polarisation": {"at 44° from c": 3.29, "along b": 2.89, "at 26° from a": 2.9}, "birefringence_at_long_wavelengths": 0.447, "birefringence_at_589_nm": 0.398, "abbe_number": null, "onset_of_direct_absorption_at_1_per_μm_eV": 0.82, "onset_above_band_gap_eV": 0.07, "onset_of_direct_absorption_at_10_per_μm_eV": 1.55, "direct_absorption_at_589_nm_per_μm": 34, "efficiency_of_an_ideal_solar_cell_0.5_μm_thick_by_direct_absorption_percent": 21.8}, "structure": {"cell": {"a": 8.559, "b": 4.49, "c": 11.023, "beta": 108.02}, "sites": [["K", "2e", 0.2628, 0.25, 0.3086], ["Ag", "2e", 0.0782, 0.25, 0.5925], ["Ce", "2e", 0.6947, 0.25, 0.1605], ["Te", "2e", 0.0645, 0.25, 0.8445], ["Te", "2e", 0.566, 0.25, 0.8635], ["Te", "2e", 0.7336, 0.25, 0.4431]], "relaxed_in": "r²SCAN+rVV10", "starting_structure": "a calculated one from the Alexandria database"}, "ground_state": {"method": "r²SCAN+rVV10", "program": "dft", "energy_above_hull_meV_per_atom": 52, "magnetic_order": "none"}, "notes_on_the_results": {"notes": ["Every transition is moved up by 0.57 eV, which makes the least direct gap 0.81 eV, as in HSE06. The band gap in HSE06 is 0.75 eV, and without phonons nothing is absorbed between the two.", "The transition across r²SCAN+rVV10's least direct gap, at Γ, is forbidden or nearly so: its Kane energy 2|p|²/m is under 0.01 eV. The first transition at that point whose mean Kane energy is 1 eV or more lies 2.39 eV higher.", "Some polarisation reaches 1 per μm at 0.81 eV, and at 1.36 eV all of them do, a spread of 0.55 eV. The first polarisation lies along b and the last at 29° from a, 90° apart.", "Up to 8 eV, the mean ε₂, smoothed by 0.1 eV, has peaks of 9.2 at 2.1 eV, 7.8 at 3.7 eV and 7.9 at 5.7 eV.", "Light of 589 nm lies above the direct gap, so the index there is the real part of a complex one, which we haven't tested and which can change fast with the wavelength. The mean index doesn't rise from 656 nm to 486, where it is 3.46 and 2.33, so it has no Abbe number.", "Sunlight (AM1.5G) offers 57.5 mA/cm² above the band gap of 0.75 eV, of which a film 500 nm thick on a mirror, with no reflection at its front, absorbs 50.4 by direct transitions. With only the radiative loss of a perfect absorber with that gap, a film's efficiency would be 21.8%. That is as uncertain as the absorption near the edge.", "The shift exceeds the gap that it corrects, so the strength of the absorption near the edge is uncertain. If p, d or f levels of Te form a band edge, spin–orbit coupling mixes them, which can brighten a weak or forbidden transition, though not one that parity forbids, and can shrink the spread between polarisations. r²SCAN+rVV10 misplaces the f levels of Ce, so the transitions from or to them are unreliable.", "Spin–orbit coupling, which is left out, narrows the least direct gap by 0.16 eV, and may move the onsets by as much.", "The remaining notes are on the crystal's structure and ground state.", "Its Ce comes out tetravalent, with no moment, which is doubtful in a compound without N, O, F or Cl: in our tests Ce was trivalent in all 30 such compounds that had a gap and a measured structure, though most of their formulas ask for that. So the real crystal, if it exists, may have moments on Ce, and then a narrower gap or none, whatever the method's usual error."]}, "run_times": {"this_property": ["HSE06 single point with band energies, 2 runs (12 atoms, 50 k-points): 5.1 min (bands at 7 k-points) and 6.2 min (bands at 5 k-points) on 32 vCPUs (Intel Xeon).", "HSE06 single point (12 atoms, 50 k-points): 2.9 min on 32 vCPUs (Intel Xeon).", "r²SCAN+rVV10 single point with independent-particle optics (12 atoms, 84 k-points, 42-point k-mesh for the optics, 182 bands, k·p interpolation between the k-points): 39 s on 16 vCPUs (Intel Xeon).", "r²SCAN+rVV10 single point with independent-particle optics (12 atoms, 84 k-points, 1 k-point for the optics, 41 empty bands): 43 s on 16 vCPUs (Intel Xeon).", "Together these used 7.9 vCPU-hours."]}}